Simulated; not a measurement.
{"formula": "Zr2MnAu", "space_group": "P4/mmm", "property": "optical response and colour of a metal", "method": {"name": "r²SCAN", "program": "dft", "known_error": "In our tests on 21 metals, its reflectance near 633 nm missed the measured one by 4 percentage points in the median, but by 19 to 28 in copper, TiN and AuAl₂, and in an earlier test by 38 in VN."}, "notes": ["The spectrum is that of independent particles, without local fields or spin–orbit coupling. The free electrons' damping isn't calculated, but taken as 0.1 eV. The transitions between bands are smeared by 0.1 eV, and their lifetimes, which would smooth peaks and dips, are left out.", "A reflectance is a flat surface's at normal incidence, and the colour is that of its mirror reflection in daylight. They and ε are means over polarisations. The film is free-standing and has that mean ε, and the sunlight is AM1.5G. The sphere is far smaller than the wavelength, and a value for a range is a mean over photon energy.", "r²SCAN puts the filled d bands of Au too high, so any transitions from them begin too low, in a true metal by some tenths of an eV. These are the figures of the magnetic order that is given, and can change much with that order. The plasma energy and colour can be far off if the moments are false.", "The lowest plasmon is taken as the first energy at which ε₁ rises through zero with an ε₂ under 2, or under 5 if that zero is sharp. The strongest peak of energy loss can lie far higher. Over 8 eV ε₁ often grazes zero, so the plasmon can be many eV wide, and another zero could have counted. Its energy hasn't been tested against measurement.", "The remaining notes are on the crystal's structure and ground state.", "r²SCAN can give a metal moments that are too large, or that the real one lacks, and can choose the wrong order."], "caution": "The crystal's structure or ground state is in some doubt; see the notes after the results.", "structure": {"cell": {"a": 3.146, "c": 7.82}, "sites": [["Zr", "2g", 0, 0, 0.2434], ["Mn", "1c", 0.5, 0.5, 0], ["Au", "1d", 0.5, 0.5, 0.5]], "relaxed_in": "r²SCAN", "starting_structure": "a guess, made by putting other elements into a known structure and scaling its cell"}, "values": {"unscreened_plasma_energy_of_free_electrons_eV": 4.9, "least_unscreened_plasma_energy_over_polarisations_eV": 4.8, "polarisation_of_plasmon_and_onset": "none, as they are those of the mean ε", "lowest_plasmon_eV": 13.75, "interband_onset_eV": null, "reflectance_percent": {"450 nm": 46, "550 nm": 57, "633 nm": 59, "650 nm": 59}, "permittivity_at_633_nm": {"ε1": -4.0, "ε2": 22}, "interband_ε2": {"0.5 eV": 39, "0.75 eV": 37, "1 eV": 24, "1.25 eV": 27, "1.5 eV": 27, "2 eV": 21, "3 eV": 11, "5 eV": 7.9}, "plasmonic_quality_−ε1/ε2_at_633_nm": 0.18, "colour_CIELAB": {"L*": 80, "a*": -1, "b*": 10, "C*": 10}, "sunlight_absorbed_by_an_opaque_piece_percent": 41, "daylight_through_a_10_nm_film_percent": 26, "width_of_hyperbolic_range_eV": 0.0, "absorption_of_a_small_sphere_in_water_um2_per_um3": {"400 to 700 nm": 19, "700 to 1350 nm": 5.4}, "mean_interband_ε2_from_800_to_2500_nm": 30}, "ground_state": {"method": "r²SCAN", "program": "dft", "energy_above_hull_meV_per_atom": 63, "magnetic_order": "ferrimagnetic"}, "notes_on_the_results": {"notes": ["The free electrons' plasma energy is 4.90 eV (5.0 across c and 4.8 along c). The mean ε₁ first rises through zero at 1.18 eV, but with an ε₂ of 26 that is too damped to count as a plasmon. The lowest zero that is sharp, or has little loss, is the plasmon at 13.75 eV.", "The mean ε₂ of the transitions between bands is already over 1 at 0.3 eV, the lowest energy that is looked at, so no onset is given. A clear window, in which it stays under 1 just above the plasmon, is looked for only where the plasmon lies under 5 eV.", "The absorption of a small sphere of it in water has no strong, clear peak between 0.5 and 5 eV, but rises to 59 μm² per μm³ by 5 eV. The sphere's plasmon needs ε₁ near −3.5 and a small ε₂.", "From 3.51 eV to 5.90 eV, ε₁ is negative for one polarisation and positive for another, and that is the widest of several such stretches. But to count as hyperbolic it has to be larger in size than ε₂ in both, and no such range is 0.05 eV wide. Within that stretch it comes nearest at 4.64 eV, where ε is −2.0 + 9.7i across c and 1.8 + 8.3i along c.", "The remaining notes are on the crystal's structure and ground state.", "The crystal's relaxation moved far from the starting structure."]}, "run_times": {"this_property": ["r²SCAN single point with independent-particle optics (4 atoms, 3,600 k-points, 1,800-point k-mesh for the optics, 71 bands, k·p interpolation between the k-points, spin-polarised): 36 s on 16 vCPUs (AMD EPYC)."]}}